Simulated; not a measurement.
{"material": "amorphous SiO₂/largely crystalline HfO₂ with an oxide layer of Be, at 10.9×10¹⁴ cations/cm²", "family": "thinner and thicker dipole layers between amorphous silica and largely crystalline hafnia", "design": {"dopant": "Be", "codopant": null, "share": 50, "cations": 12}, "added_cations_1e14_per_cm2": {"Be": 10.88}, "method": "Learned potentials made this structure. NEP89 quenched the two films, and PET-MAD relaxed them, and then, with every mass set to 25 u, melted the middle of the stack at 5000 K, held it at 3200 K for 4.5 ps, cooled it to 1400 K in 9 ps and then to 100 K, and relaxed it. r²SCAN at 500 eV (PAW, Γ point, dipole correction) then relaxed it for up to 12 steps, towards 0.12 eV/Å. Atoms tagged 0 stayed where the potentials put them, and those tagged 2 moved as one body. The undoped stacks' and crystalline oxides' values were calculated beforehand in the DFT code, with the same PAW files. A threshold shift is the vacuum step of a blank, which is the same stack with a layer of HfO₂, less this stack's. The blank's layer has as many cations as this one. What HSE06 adds to the blank is taken from a blank with eight. No cell was tested for whether bonds still join the silica to the hafnia.", "check_against_measurements": "At this dose the method failed its check. With La, Al and Y, mean shifts from the blank were 0.37 V off, where predicting no shift gives 0.29, though the three came out in the measured order. From the stack with no layer, which wasn't the check's zero, they were 0.20 V off. The measured values were interpolated or scaled from other doses, and the other elements and quantities are unchecked at this one. No measured shift was compared for Be.", "limits": "There is no silicon channel, gate metal or fixed charge, and the layer was put at the interface by hand. The potentials have no explicit long-range electrostatics. PET-MAD's energies favour large dipoles more than r²SCAN's do, so it probably exaggerates differences between layers. The slab's free faces can set its gap. The melt's height is fixed by an assumed volume for each oxide, which the added thickness mostly repeats.", "note": "This is one small glass. Its step scatters from glass to glass by 0.6 to 1.2 V, depending on the layer, so only the mean of many is a prediction. A state's shares are as the DFT code divides it among the atoms, and another division would give other shares.", "zero_of_the_shifts": "The blank only adds HfO₂ to HfO₂, which should shift nothing, yet its vacuum step lies 0.41 ± 0.05 V from that of the stack with no layer, for an unknown cause. So the zero of these shifts is unsure by about that much, and those from the blank were mostly more negative than the measured ones. This layer's mean shift is negative from the blank and positive from the stack with no layer, so the calculation doesn't show which way it moves a threshold.", "threshold_shift_of_all_cells_V": {"mean": -0.054, "standard_error": 0.084, "cells": 128, "mean_from_the_stack_with_no_layer": 0.356}, "r2SCAN": {"vacuum_step_hafnia_less_silica_eV": -1.698, "slab_gap_eV": 3.947, "highest_filled_state_shares": {"O": 0.94, "Si": 0.01, "Hf": 0.05, "Be": 0.0}, "lowest_empty_state_shares": {"O": 0.39, "Si": 0.0, "Hf": 0.6, "Be": 0.01}, "threshold_shift_V": -0.175, "largest_force_left_eV_per_angstrom": 0.094, "dopants": {"Be": {"effective_coordination_number": 3.23, "oxygen_bond_angstrom": 1.584, "share_of_its_oxygens_on_Si": 0.32, "share_of_its_oxygens_on_Hf": 0.71}}, "Si_O_Si_bridges": 44, "oxygens_on_one_Si": 9, "O_O_bonds": 0}, "structure_from_the_learned_potentials": {"cell_angstrom": [10.5, 10.5, 28.0], "elements": "O O O O Si O O Si O Si O Si O O O O O Si Si O O Si Si Si O Si O O O Si O O O Si Si O O O Si O Si O O Si O Si O O Si O O O O O Si O O O O O O Si O Si Si O O O Si O O Si O O Hf O O O O O Hf O Hf Hf O O O Hf Hf O Hf Hf O O Hf Hf O O O O O O O O O Hf O O Hf Hf O O O O O O O Hf O O O Hf Hf Hf O Hf Hf O O O Hf O O O Hf O O O Hf O Hf O Hf O O O O Be Be Be O O O Be Be O O Be Be Be Be O O Be O Be O Be", "tags": "111010101100111010101010011111110101000001110000000000011001110011110001112212122212112122222111111122121221212212112121112111222212211221112122111111111111111111111111", "positions_angstrom": [[3.324, 8.23, 12.273], [7.901, 8.16, 9.994], [9.738, 1.496, 11.994], [5.884, 2.443, 5.691], [0.227, 0.276, 11.137], [0.564, 1.267, 5.606], [7.51, 2.886, 12.397], [8.22, 1.629, 8.491], [8.841, 5.887, 9.322], [4.352, 5.167, 10.474], [4.979, 0.571, 7.456], [3.121, 4.092, 7.874], [7.48, 8.309, 12.629], [0.863, 9.6, 9.992], [1.241, 0.237, 12.444], [8.508, 2.124, 5.451], [9.51, 9.618, 11.523], [9.2, 8.319, 6.068], [1.755, 8.517, 9.249], [8.0, 7.351, 5.462], [5.544, 1.011, 9.986], [5.835, 0.018, 8.709], [8.554, 8.361, 11.467], [1.862, 1.843, 8.968], [3.276, 1.653, 5.822], [4.564, 7.883, 9.146], [8.275, 2.13, 9.986], [3.321, 4.866, 9.281], [1.409, 6.375, 12.795], [2.502, 6.982, 11.756], [9.524, 4.127, 11.211], [1.8, 7.153, 10.279], [7.012, 6.582, 7.739], [8.659, 5.46, 10.858], [3.934, 6.487, 6.361], [3.338, 8.897, 9.437], [9.583, 1.3, 7.688], [5.411, 6.386, 5.666], [4.66, 1.943, 6.641], [0.157, 7.94, 5.419], [6.974, 6.236, 6.138], [1.49, 2.79, 13.438], [3.172, 2.048, 9.924], [8.827, 2.637, 11.4], [1.915, 0.639, 7.877], [9.534, 1.0, 6.084], [1.792, 3.168, 8.006], [2.84, 7.321, 5.502], [8.152, 7.243, 8.699], [7.395, 0.229, 8.303], [2.162, 9.77, 5.616], [4.149, 7.168, 7.802], [7.429, 4.682, 5.82], [3.195, 5.057, 6.586], [1.643, 8.293, 5.999], [10.03, 5.398, 13.841], [5.016, 6.632, 10.115], [9.048, 9.944, 5.817], [7.467, 2.858, 7.733], [7.19, 5.296, 11.418], [5.092, 3.695, 10.858], [4.548, 2.048, 10.734], [4.41, 3.12, 7.73], [1.981, 0.748, 6.231], [4.322, 0.788, 13.691], [0.681, 1.534, 10.031], [5.752, 8.943, 8.958], [0.665, 3.262, 18.859], [7.337, 3.072, 6.125], [9.196, 7.953, 7.671], [1.437, 8.235, 7.596], [1.364, 1.177, 13.768], [6.007, 0.379, 17.018], [0.72, 8.613, 18.934], [2.154, 0.494, 22.153], [0.401, 6.893, 22.577], [0.417, 3.928, 15.881], [2.157, 9.741, 20.569], [5.865, 2.995, 17.028], [5.655, 9.748, 20.565], [9.153, 0.496, 22.151], [5.654, 7.222, 20.766], [9.126, 9.617, 18.35], [5.654, 0.498, 22.15], [7.583, 6.255, 14.603], [7.391, 3.407, 18.954], [5.654, 1.972, 20.76], [6.658, 10.424, 15.14], [7.405, 8.335, 21.049], [7.405, 4.453, 22.522], [5.654, 5.748, 22.154], [0.406, 3.081, 21.051], [3.905, 4.452, 22.526], [2.562, 2.37, 16.524], [7.294, 7.021, 16.669], [7.526, 1.892, 17.628], [3.258, 5.174, 14.681], [8.789, 5.081, 16.876], [8.629, 10.438, 16.552], [5.434, 7.975, 16.925], [0.404, 4.451, 22.522], [9.155, 7.216, 20.756], [0.53, 0.467, 18.274], [7.407, 6.895, 22.576], [7.283, 8.707, 18.873], [7.405, 3.085, 21.048], [2.154, 7.214, 20.763], [9.391, 6.821, 11.658], [3.903, 8.333, 21.053], [9.114, 5.72, 18.651], [7.404, 9.703, 22.524], [0.403, 9.7, 22.52], [7.914, 0.65, 18.976], [2.154, 1.964, 20.762], [3.81, 0.24, 18.374], [3.8, 8.258, 19.022], [3.902, 6.894, 22.581], [5.621, 4.562, 18.337], [9.155, 1.967, 20.762], [7.077, 6.046, 18.584], [3.765, 5.734, 17.925], [2.236, 7.178, 18.329], [3.904, 3.084, 21.051], [4.11, 6.576, 15.987], [2.838, 0.69, 14.29], [0.749, 2.163, 17.151], [2.154, 5.744, 22.155], [5.654, 4.5, 20.567], [3.904, 1.644, 22.577], [3.906, 9.702, 22.526], [4.223, 1.837, 17.334], [7.403, 1.645, 22.575], [9.152, 9.744, 20.566], [4.11, 3.148, 18.894], [5.384, 9.403, 18.425], [9.155, 4.494, 20.565], [0.404, 1.642, 22.58], [0.756, 5.822, 18.698], [1.383, 4.523, 14.286], [9.21, 2.368, 16.639], [9.154, 5.747, 22.148], [8.046, 1.193, 14.488], [0.405, 8.33, 21.048], [2.156, 4.493, 20.57], [9.089, 7.542, 17.642], [8.047, 3.854, 14.787], [5.908, 5.43, 16.26], [9.298, 0.946, 15.475], [10.41, 6.35, 12.737], [9.274, 3.856, 16.042], [5.054, 9.781, 13.736], [4.387, 1.535, 12.25], [3.578, 5.608, 11.874], [4.437, 5.545, 13.524], [7.265, 7.648, 13.956], [7.285, 8.543, 15.222], [4.823, 7.083, 14.09], [8.643, 5.212, 14.327], [7.778, 2.592, 13.907], [4.416, 8.37, 13.314], [6.483, 4.173, 12.223], [2.437, 7.549, 16.455], [5.696, 4.597, 13.526], [1.496, 10.039, 19.076], [5.282, 1.486, 14.781], [6.554, 4.886, 14.82], [0.336, 1.027, 15.065], [1.468, 4.529, 19.124]]}, "structure_after_r2SCAN": {"cell_angstrom": [10.5, 10.5, 28.0], "elements": "O O O O Si O O Si O Si O Si O O O O O Si Si O O Si Si Si O Si O O O Si O O O Si Si O O O Si O Si O O Si O Si O O Si O O O O O Si O O O O O O Si O Si Si O O O Si O O Si O O Hf O O O O O Hf O Hf Hf O O O Hf Hf O Hf Hf O O Hf Hf O O O O O O O O O Hf O O Hf Hf O O O O O O O Hf O O O Hf Hf Hf O Hf Hf O O O Hf O O O Hf O O O Hf O Hf O Hf O O O O Be Be Be O O O Be Be O O Be Be Be Be O O Be O Be O Be", "tags": "111010101100111010101010011111110101000001110000000000011001110011110001112212122212112122222111111122121221212212112121112111222212211221112122111111111111111111111111", "positions_angstrom": [[3.29, 8.169, 12.24], [7.84, 8.132, 9.99], [9.754, 1.513, 11.981], [5.884, 2.443, 5.691], [0.168, 0.239, 11.062], [0.564, 1.267, 5.606], [7.515, 2.887, 12.329], [8.22, 1.629, 8.491], [8.891, 5.91, 9.315], [4.397, 5.166, 10.418], [4.979, 0.571, 7.456], [3.121, 4.092, 7.874], [7.342, 8.31, 12.596], [0.779, 9.541, 9.95], [1.208, 0.154, 12.328], [8.508, 2.124, 5.451], [9.392, 9.65, 11.463], [9.2, 8.319, 6.068], [1.738, 8.504, 9.227], [8.0, 7.351, 5.462], [5.542, 1.0, 9.993], [5.835, 0.018, 8.709], [8.457, 8.366, 11.474], [1.862, 1.843, 8.968], [3.276, 1.653, 5.822], [4.546, 7.898, 9.139], [8.293, 2.139, 9.974], [3.325, 4.876, 9.268], [1.391, 6.28, 12.655], [2.499, 6.923, 11.676], [9.539, 4.156, 11.214], [1.809, 7.115, 10.204], [7.012, 6.582, 7.739], [8.668, 5.485, 10.845], [3.934, 6.487, 6.361], [3.317, 8.911, 9.437], [9.583, 1.3, 7.688], [5.411, 6.386, 5.666], [4.66, 1.943, 6.641], [0.157, 7.94, 5.419], [6.974, 6.236, 6.138], [1.504, 2.756, 13.277], [3.16, 2.041, 9.927], [8.855, 2.657, 11.373], [1.915, 0.639, 7.877], [9.534, 1.0, 6.084], [1.792, 3.168, 8.006], [2.84, 7.321, 5.502], [8.152, 7.243, 8.699], [7.395, 0.229, 8.303], [2.162, 9.77, 5.616], [4.149, 7.168, 7.802], [7.429, 4.682, 5.82], [3.195, 5.057, 6.586], [1.643, 8.293, 5.999], [10.077, 5.482, 13.893], [5.033, 6.645, 10.089], [9.048, 9.944, 5.817], [7.467, 2.858, 7.733], [7.175, 5.294, 11.325], [5.113, 3.685, 10.782], [4.552, 2.063, 10.707], [4.41, 3.12, 7.73], [1.981, 0.748, 6.231], [4.236, 0.753, 13.611], [0.654, 1.502, 9.989], [5.732, 8.952, 8.95], [0.713, 3.174, 18.647], [7.337, 3.072, 6.125], [9.196, 7.953, 7.671], [1.437, 8.235, 7.596], [1.315, 1.148, 13.606], [6.084, 0.291, 16.828], [0.762, 8.53, 18.721], [2.196, 0.387, 21.928], [0.443, 6.786, 22.352], [0.473, 3.847, 15.721], [2.199, 9.634, 20.344], [5.959, 2.928, 16.793], [5.696, 9.641, 20.34], [9.195, 0.388, 21.926], [5.696, 7.114, 20.541], [9.189, 9.539, 18.122], [5.696, 0.391, 21.925], [7.55, 6.243, 14.535], [7.43, 3.29, 18.751], [5.696, 1.864, 20.535], [6.646, 10.357, 14.938], [7.447, 8.228, 20.824], [7.446, 4.346, 22.297], [5.696, 5.641, 21.929], [0.447, 2.974, 20.826], [3.947, 4.345, 22.301], [2.6, 2.361, 16.299], [7.283, 7.052, 16.642], [7.572, 1.777, 17.437], [3.291, 5.206, 14.485], [8.888, 5.056, 16.67], [8.704, 10.368, 16.36], [5.374, 7.925, 16.773], [0.446, 4.344, 22.297], [9.196, 7.109, 20.531], [0.568, 0.378, 18.076], [7.449, 6.788, 22.351], [7.284, 8.58, 18.533], [7.447, 2.978, 20.823], [2.196, 7.107, 20.538], [9.338, 6.85, 11.685], [3.945, 8.226, 20.828], [9.187, 5.642, 18.461], [7.446, 9.596, 22.299], [0.444, 9.593, 22.295], [7.914, 0.52, 18.789], [2.196, 1.857, 20.536], [3.814, 0.194, 18.062], [3.803, 8.206, 18.814], [3.944, 6.786, 22.356], [5.682, 4.441, 18.135], [9.197, 1.86, 20.537], [7.147, 5.938, 18.458], [3.754, 5.663, 17.723], [2.256, 7.099, 18.119], [3.945, 2.977, 20.826], [4.137, 6.517, 15.842], [2.754, 0.588, 14.158], [0.807, 2.071, 16.942], [2.196, 5.637, 21.93], [5.695, 4.392, 20.342], [3.945, 1.537, 22.352], [3.947, 9.595, 22.301], [4.292, 1.764, 16.988], [7.445, 1.538, 22.35], [9.194, 9.637, 20.341], [4.183, 3.049, 18.643], [5.376, 9.371, 18.214], [9.197, 4.386, 20.34], [0.446, 1.535, 22.355], [0.804, 5.729, 18.526], [1.41, 4.496, 14.134], [9.259, 2.308, 16.503], [9.196, 5.64, 21.924], [7.989, 1.218, 14.404], [0.447, 8.223, 20.823], [2.198, 4.386, 20.345], [9.161, 7.476, 17.485], [8.119, 3.85, 14.686], [5.93, 5.395, 16.164], [9.291, 0.928, 15.326], [10.392, 6.381, 12.739], [9.341, 3.778, 15.904], [5.031, 9.787, 13.562], [4.382, 1.597, 12.24], [3.618, 5.585, 11.816], [4.496, 5.522, 13.375], [6.903, 7.538, 13.874], [7.197, 8.513, 15.14], [5.049, 7.092, 13.912], [8.713, 5.288, 14.457], [7.81, 2.624, 13.825], [4.462, 8.35, 13.166], [6.527, 4.17, 12.162], [2.458, 7.486, 16.25], [5.726, 4.554, 13.45], [1.539, 9.945, 18.858], [5.101, 1.394, 14.813], [6.603, 4.888, 14.723], [0.306, 1.006, 14.901], [1.53, 4.433, 18.904]]}, "run_times": ["melt and quench of 2 cells with the learned potential PET-MAD, 64 runs (168 atoms): 2,757 to 4,748 s each on 4 vCPUs (AMD EPYC, Intel Xeon).", "r²SCAN relaxation, 128 runs (168 atoms): 110 to 756 s each on 16 vCPUs (AMD EPYC, Intel Xeon).", "HSE06 single point, 4 runs (168 atoms): 396 to 638 s each on 16 vCPUs (AMD EPYC, Intel Xeon)."]}